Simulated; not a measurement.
{"formula": "ZrCo2", "space_group": "Fd-3m", "property": "relaxed structure and ground state", "method": {"name": "optB88-vdW", "program": "VASP 6.6.1", "in_general": "The crystal is relaxed with density functional theory in VASP, a plane-wave PAW code, using optB88-vdW, a nonlocal van der Waals functional, with spin. DFT starts from a learned potential's guess (PET-MAD or PET-OMat) where that lies near the starting structure, and from the starting structure too where the guess goes far. A few collinear magnetic orders are tried wherever a moment survives, and the relaxation keeps the starting symmetry unless such an order lowers it. All this is at 0 K, for perfectly ordered crystals, without zero-point energy, spin–orbit coupling or a Hubbard U. VASP gives the energies, forces and stresses, and our own optimiser moves the atoms and the cell, with the stress corrected for the finite cutoff."}, "structure": {"origin_choice": 2, "cell": {"a": 6.879}, "sites": [["Zr", "8a", 0.125, 0.125, 0.125], ["Co", "16d", 0.5, 0.5, 0.5]], "relaxed_in": "optB88-vdW", "starting_structure": "a measured one from the Crystallography Open Database", "before_relaxation": {"space_group": "Fd-3m", "origin_choice": 2, "cell": {"a": 6.933}, "sites": [["Zr", "8a", 0.125, 0.125, 0.125], ["Co", "16d", 0.5, 0.5, 0.5]]}}, "values": {"volume_Å3_per_atom": 13.56, "density_g_per_cm3": 8.53, "formation_energy_eV_per_atom": -0.355, "band_gap_eV": 0.0, "magnetic_order": "none"}, "measured": ["Measured at an unlisted temperature: a = 6.933 Å (Journal of Alloys and Compounds 356, 69, 2003; COD 1532069). The relaxed volume is 2.3% smaller."], "notes_on_the_results": {"notes": ["Relaxed ZrCo₂: space group Fd-3m, 6 atoms in the primitive cell, 13.56 Å³ per atom, 8.53 g/cm³", "Neighbours: Zr has 12 Co at 2.85 Å and 4 Zr at 2.98 Å. Co has 6 Co at 2.43 Å and 6 Zr at 2.85 Å [icosahedron].", "Formation energy: −0.355 eV per atom, from hcp Zr (space group P6_3/mmc) and ferromagnetic hcp Co (space group P6_3/mmc).", "Magnetism: no moments. Weak ones appear on a coarse mesh of k-points, but not on the finest.", "Band gap (optB88-vdW): none, so it is a metal. The density of states at the Fermi level, averaged over about 0.1 eV, is 1.31 per eV per atom."]}, "run_times": {"this_calculation": ["VASP, optB88-vdW single point, 16 runs: from 41 s (6 atoms, 7×7×7 k-mesh, light settings) to 6.4 min (12 atoms, 256 k-points, spin-polarised, light settings) on 16 vCPUs, summing to 33 min.", "The learned potential PET-OMat, finite-difference Hessian to precondition DFT's relaxation, 2 runs (6 atoms): 8 to 10 s each on 4 vCPUs (AMD EPYC).", "VASP, optB88-vdW relaxation, 2 runs (6 atoms, 6×6×6 k-mesh, spin-polarised, 3 steps): 5.1 to 5.5 min each on 16 vCPUs (AMD EPYC).", "VASP, optB88-vdW single point with band energies (6 atoms, 8×8×8 k-mesh, bands at 68 k-points): 1.9 min on 16 vCPUs (AMD EPYC).", "Together these used 12 vCPU-hours."]}}